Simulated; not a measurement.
{"formula": "Pd2SnBi", "space_group": "Pmmn", "property": "optical response and colour of a metal", "method": {"name": "r²SCAN", "program": "dft", "known_error": "In our tests on 21 metals, its reflectance near 633 nm missed the measured one by 4 percentage points in the median, but by 19 to 28 in copper, TiN and AuAl₂, and in an earlier test by 38 in VN."}, "notes": ["The spectrum is that of independent particles, without local fields or spin–orbit coupling. The free electrons' damping isn't calculated, but taken as 0.1 eV. The transitions between bands are smeared by 0.1 eV, and their lifetimes, which would smooth peaks and dips, are left out.", "A reflectance is a flat surface's at normal incidence, and the colour is that of its mirror reflection in daylight. They and ε are means over polarisations. The film is free-standing and has that mean ε, and the sunlight is AM1.5G. The sphere is far smaller than the wavelength, and a value for a range is a mean over photon energy.", "The lowest plasmon is taken as the first energy at which ε₁ rises through zero with an ε₂ under 2, or under 5 if that zero is sharp. The strongest peak of energy loss can lie far higher. Over 8 eV ε₁ often grazes zero, so the plasmon can be many eV wide, and another zero could have counted. Its energy hasn't been tested against measurement."], "structure": {"origin_choice": 2, "cell": {"a": 4.168, "b": 5.649, "c": 7.249}, "sites": [["Pd", "4e", 0.25, 0.5029, 0.2348], ["Sn", "2a", 0.25, 0.25, 0.9175], ["Bi", "2b", 0.25, 0.75, 0.5841]], "relaxed_in": "r²SCAN", "starting_structure": "a calculated one from the Alexandria database"}, "values": {"unscreened_plasma_energy_of_free_electrons_eV": 5.67, "least_unscreened_plasma_energy_over_polarisations_eV": 5.21, "polarisation_of_plasmon_and_onset": "along a", "lowest_plasmon_eV": 14.43, "interband_onset_eV": null, "reflectance_percent": {"450 nm": 60, "550 nm": 68, "633 nm": 73, "650 nm": 74}, "permittivity_at_633_nm": {"ε1": -15, "ε2": 14}, "interband_ε2": {"0.5 eV": 94, "0.75 eV": 66, "1 eV": 59, "1.25 eV": 37, "1.5 eV": 24, "2 eV": 14, "3 eV": 8.2, "5 eV": 5.2}, "plasmonic_quality_−ε1/ε2_at_633_nm": 1.1, "colour_CIELAB": {"L*": 86, "a*": 0, "b*": 7, "C*": 7}, "sunlight_absorbed_by_an_opaque_piece_percent": 27, "daylight_through_a_10_nm_film_percent": 28, "width_of_hyperbolic_range_eV": 0.0, "absorption_of_a_small_sphere_in_water_um2_per_um3": {"400 to 700 nm": 20, "700 to 1350 nm": 3.0}, "mean_interband_ε2_from_800_to_2500_nm": 53}, "ground_state": {"method": "r²SCAN", "program": "dft", "energy_above_hull_meV_per_atom": 13, "magnetic_order": "none"}, "notes_on_the_results": {"notes": ["The free electrons' plasma energy is 5.67 eV (6.0 along a, 5.2 along b and 5.8 along c). The plasmon is given for light polarised along a, where the crystal conducts best. That polarisation's ε₁ first rises through zero at 8.74 eV, but with an ε₂ of 2.3 that is too damped to count as a plasmon. With such a loss a zero counts only if its width is under a fifth of its energy, and this one's width is 3.41 eV. The lowest zero that is sharp, or has little loss, is the plasmon at 14.43 eV.", "For light polarised along a, the ε₂ of the transitions between bands is already over 1 at 0.3 eV, the lowest energy that is looked at, so no onset is given. A clear window, in which it stays under 1 just above the plasmon, is looked for only where the plasmon lies under 5 eV.", "At 633 nm, by axis, ε is −16 + 15i along a, −8.6 + 16i along b and −20 + 12i along c. Depending on the polarisation, it reflects 74% along a, 63% along b and 81% along c, a contrast of 19 points by the unrounded values.", "The absorption of a small sphere of it in water has no strong, clear peak between 0.5 and 5 eV, but rises to 98 μm² per μm³ by 5 eV. The sphere's plasmon needs ε₁ near −3.5 and a small ε₂.", "From 3.16 eV to 3.46 eV, ε₁ is negative for one polarisation and positive for another. But to count as hyperbolic it has to be larger in size than ε₂ in both, and no such range is 0.05 eV wide. Within that stretch it comes nearest at 3.28 eV, where ε is −5.1 + 7.7i along a, 0.27 + 9.7i along b and −5.4 + 8.1i along c."]}, "run_times": {"this_property": ["r²SCAN single point with independent-particle optics (8 atoms, 360 k-points, 180-point k-mesh for the optics, 137 bands, k·p interpolation between the k-points): 2.0 min on 4 vCPUs (AMD EPYC)."]}}